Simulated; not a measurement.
{"formula": "Au4Ga2Bi3", "space_group": "C2/m", "property": "orbital make-up of the electronic states", "method": {"name": "r²SCAN, with Löwdin's projections of the states", "program": "our DFT code", "known_error": "In our tests on 61 crystals, our DFT code and VASP agreed within 0.05 eV on a centre and 1 point on a share nine times in ten, but another choice of orbitals often changes a share by 10 to 60% of itself, and typically moves a centre by 0.1 eV, or by 0.3 for an early metal's d and 0.7 for a metal's p."}, "notes": ["Our DFT code projects the states on free atoms' orbitals, made orthogonal by Löwdin's method, and our own script averages over energy, so counts and shares are approximate.", "A shell's centre is the mean energy of the middle 80% of its filled states, over all its element's atoms, and its marks are the means around their 10% and 90% points. Its count includes its share of the bonds, so a formally empty shell has one too.", "Energies are from the Fermi level, and states are counted down to −12 eV, or −17 for Ga 4s, Ga 4p, Bi 6s and Bi 6p. A shell may have gaps between its marks, so its centre is a mean and needn't be a level. Weight in a distant band can pull a mark far out, and the centre too.", "Densities of states are of both spins, and are converged to about 5%, except beside narrow peaks and in dips. Those at the Fermi level are averaged over about 0.1 eV, so beside a steep edge they take in its tail.", "The rest of the states lies in shells that aren't named, such as most elements' outer s, or in no orbital, as between the atoms. Most metals' empty p shells aren't projected on, so their neighbours' counts and shares take in part of that weight.", "These states are calculated without spin–orbit coupling, which would split Au 5d and Bi 6p."], "values": {"filled_shells": {"Au 5d": {"electrons_per_atom": 9.6, "centre_eV": -4.84, "lower_mark_eV": -5.9, "upper_mark_eV": -3.5}, "Ga 4s": {"electrons_per_atom": 1.3, "centre_eV": -6.38, "lower_mark_eV": -9.2, "upper_mark_eV": -1.3}, "Ga 4p": {"electrons_per_atom": 2.1, "centre_eV": -3.95, "lower_mark_eV": null, "upper_mark_eV": -0.6}, "Bi 6s": {"electrons_per_atom": 1.9, "centre_eV": -10.91, "lower_mark_eV": -12.3, "upper_mark_eV": -4.3}, "Bi 6p": {"electrons_per_atom": 3.1, "centre_eV": -3.18, "lower_mark_eV": -6.4, "upper_mark_eV": -0.5}}, "states_at_the_fermi_level_per_eV_per_atom": 0.41, "mean_states_per_eV_per_atom_in_ranges_from_the_fermi_level": {"−1.5 to 0 eV": 0.42, "−0.3 to 0 eV": 0.41, "0 to 0.3 eV": 0.41, "0 to 1.5 eV": 0.4}, "shares_at_the_fermi_level_percent": {"Bi 6p": 53, "Ga 4p": 17, "Au 5d": 10, "Ga 4s": 6, "Bi 6s": 2, "the rest": 13}, "states_at_the_fermi_level_per_eV_per_atom_of_its_element": {"Au 5d": 0.093, "Ga 4s": 0.11, "Ga 4p": 0.31, "Bi 6s": 0.023, "Bi 6p": 0.64}}, "structure": {"cell": {"a": 12.453, "b": 4.067, "c": 8.728, "beta": 113.14}, "sites": [["Au", "4i", 0.0784, 0, 0.3852], ["Au", "4i", 0.3077, 0, 0.9213], ["Ga", "4i", 0.2926, 0, 0.6232], ["Bi", "2a", 0, 0, 0], ["Bi", "4i", 0.3909, 0, 0.2748]], "relaxed_in": "r²SCAN", "starting_structure": "a calculated one from the Alexandria database"}, "ground_state": {"method": "r²SCAN", "program": "our DFT code", "energy_above_hull_meV_per_atom": 71, "magnetic_order": "none"}, "notes_on_the_results": {"notes": ["Part of Ga 4p lies far down, among the s bands, which pull its lower mark down to −9.2 eV, so that isn't given as a value.", "Within 1.5 eV of the Fermi level the density of states, per eV and atom and averaged over about 0.1 eV, is highest (0.44) at −1.05 eV. Within 1.5 eV of the Fermi level it is lowest (0.36) at +1.05 eV."]}, "run_times": {"this_property": ["Our DFT code, r²SCAN single point with density of states (9 atoms, 405 k-points, 2,312-point k-mesh for the density of states): 40 s on 16 vCPUs (AMD EPYC)."]}}